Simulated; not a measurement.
{"formula": "TiV2MoO6", "space_group": "R3", "property": "band gap and magnetic moments under pressure", "method": {"name": "r²SCAN+U (U = 1.4 eV on Ti, 1 eV on V and 2.7 eV on Mo), from cells of slightly less and more volume with the shape and atoms relaxed, at 0 K", "program": "our DFT code", "known_error": "In our tests of r²SCAN on nine mostly stiff crystals without moments, the gap's dE/d ln V was on average 1.0 eV from the measured one and its dE/dP 7 meV per GPa, though a soft crystal's error per GPa can be many times that, and those tests say nothing of a magnet's slopes."}, "notes": ["The remaining notes are on the crystal's structure and ground state.", "In r²SCAN+U, our DFT code puts Mo₂O₃, of which our lists have no measured sample, 0.2 eV per Mo below a mixture of Mo and MoO₂, with the metal at its fitted energy. VASP, whose U acts on other orbitals, puts it 0.1 eV above. So the energy of a reaction in which trivalent Mo changes its valence is unsure by a few tenths of an eV per Mo, which can bear on the energy above the hull.", "The gap in r²SCAN+U may be too narrow, but a U on Mo or W can also open a gap in a crystal that is really a metal.", "r²SCAN+U can choose the wrong magnetic order, or give one to a crystal that really has none."], "caution": "Some of these results are doubtful; see the notes after them.", "values": {"gap_slope_with_pressure_meV_per_GPa": -4.0, "gap_slope_with_log_volume_eV": 0.82, "least_direct_gap_slope_with_log_volume_eV": 1.03, "log_moment_slope_with_log_volume": 0.46, "hydrostatic_bulk_modulus_GPa": 204}, "structure": {"cell": {"a": 5.093, "c": 14.347}, "sites": [["Ti", "3a", 0, 0, 0], ["V", "3a", 0, 0, 0.1951], ["V", "3a", 0, 0, 0.6988], ["Mo", "3a", 0, 0, 0.5029], ["O", "9b", -0.0076, 0.6917, 0.095], ["O", "9b", 0.0157, 0.3219, 0.6038]], "relaxed_in": "r²SCAN+U (U = 1.4 eV on Ti, 1 eV on V and 2.7 eV on Mo)", "starting_structure": "a calculated one from the Alexandria database"}, "ground_state": {"method": "r²SCAN+U", "program": "our DFT code", "energy_above_hull_meV_per_atom": 12, "band_gap_eV": 0.88, "magnetic_order": "antiferromagnetic"}, "notes_on_the_results": {"notes": ["With 2% less and more volume (steps of 0.02 in ln V), and the shape and atoms relaxed, in the same magnetic order, the pressure changes by +4.25 and −3.91 GPa, which is a bulk modulus of 204 GPa. Each 1% of volume changes a by 0.35% and c by 0.31%.", "The r²SCAN+U gap changes by −16 meV when squeezed and by +17 meV when stretched, so dE/d ln V is 0.82 eV and dE/dP is −4.0 meV per GPa.", "The least direct gap changes by −21 meV when squeezed and by +21 meV when stretched, so its dE/d ln V is 1.03 eV and its dE/dP is −5.1 meV per GPa.", "The integral of the spin density's size, which is 0.74 μB per atom, changes by −0.96% when squeezed and by +0.90% when stretched, so d ln m/d ln V is 0.46.", "A slope of under 1 eV in the volume is within the method's error, so even its sign is unsure.", "The remaining notes are on the crystal's structure and ground state.", "The lowest calculated mixture of competing phases rests on the fitted energy of Mo, with which that metal's compounds are usually off by 0.1 eV for each of its atoms, and seldom by over 0.3. Alloys and other metal-rich compounds of Mo are left out in r²SCAN+U, and one of them might lower the mixture."]}, "run_times": {"this_property": ["Our DFT code, r²SCAN+U relaxation in a fixed cell, 5 runs (20 atoms, 242 k-points, spin-polarised): from 27 s (2 steps) to 46 s (5 steps) on 16 vCPUs (AMD EPYC), summing to 3.0 min.", "Our DFT code, r²SCAN+U single point with band energies, 3 runs (20 atoms, 242 k-points, spin-polarised): from 16 s to 19 s (both of those: bands at 28 k-points) on 16 vCPUs (AMD EPYC), summing to 53 s.", "Together these used 61 vCPU-minutes."]}}